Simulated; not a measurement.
{"step": "SiH2F* → SiH2* + F*", "face": "Pt(111)", "about": "Part of a network of reactions for the thermal atomic layer deposition of Pt on itself. The slab was cut from the crystal at rev-vdW-DF2's lattice (a = 3.954 Å), and is 6.8 Å thick, with its lowest 50% of atoms held. In rev-vdW-DF2's tests of this slab with Cl, CO and an adatom, a finer k-mesh than the energies' moved an energy of adsorption by up to 0.02 eV (1.5%), a wider cell (where the site was the same) by 0.03 eV (1.7%), and more held layers by 0.04 eV (2.7%), where the percentages are of those energies' mean size.", "method": "Plane-wave PAW DFT in our DFT code. rev-vdW-DF2 made the structures and vibrations, from starts that learned potentials proposed, and r²SCAN+rVV10, optB88-vdW and RPBE are single points on those structures. optB88-vdW is close kin to rev-vdW-DF2, so their agreement shows little, and RPBE has no dispersion, so it binds large fragments too weakly. A star marks what is adsorbed. Each fragment is alone in its cell on a clean face, where a film that grows is crowded and rough. Energies are electronic, with no zero-point energy unless they say so. The slab is Pt76, with its lowest 38 atoms held, in a cell of 1.29 nm² by 22.5 Å, with a dipole correction. Its k-mesh is 2×2 shifted for structures and 3×3 shifted for energies, which are extrapolated from a Gaussian smearing of 0.2 eV. Each energy had a search for lower electronic states. rev-vdW-DF2's also tested for a magnet, and the other methods have spin only where it found one. Wavenumbers are with the slab held still, so by the reduced mass the stretch of a bond to one of its atoms is too low, by up to about half where that atom is much the lighter. Reactants and products are each at their lowest found, and apart, from runs that aren't among those timed here. Atoms count as bonded within 1.22 times the sum of their covalent radii plus 0.1 Å, and hollows of different stacking aren't told apart.", "search": "The learned potential PET-MAD began 36 scans and 80 guesses with the bonds half made, and refined the lowest. Another learned potential climbed from 32 copies of the lowest tops. DFT tried 3 of the lowest paths, and a lower one may exist. Moves between sites and conformers are taken to be faster than the step. One calculator jumped between all these structures, which is the likely cause of any warning on its trajectory's energy.", "known_errors": ["Against 15 barriers of small molecules on Ru, Rh, Ir and NiAl, derived from measurements (three are those of functionals that match molecular beams, one of them RPBE), the mean absolute error was 0.41 eV (46% of the mean size) in rev-vdW-DF2, 0.50 (55%) in r²SCAN+rVV10, 0.35 (39%) in optB88-vdW and 0.16 (18%) in RPBE. On average rev-vdW-DF2 put the 7 from the gas 0.56 eV (77%) too low, the 5 splittings on the surface 0.29 eV (31%) too low and the 3 recombinations 0.28 eV (22%) too high. In rev-vdW-DF2, 29 differences between them of over 0.2 eV (0.87 on average) were 58% off, and 86% had the right sign. So rev-vdW-DF2 missed our pass mark (0.2 eV and 25%, with differences under 50% off and 85% right in sign). RPBE met it. Trends between faces are barely tested. No measured case had a halogen, a precursor or a large ligand, or was on Mo or a silicide.", "A random 162 steps were searched again on PET-MAD alone, about three times as hard and from another seed. In rev-vdW-DF2 its top was over 0.1 eV lower (about 14% of a typical barrier) in 24, and that much higher in 11. Only 10 of the lower ones were converged saddles that lead to the products, and those were at most 0.5 eV lower.", "As a test of the program alone, VASP made r²SCAN+rVV10 single points on the same structures for 1099 steps of smaller fragments without spin. Its barriers differed from our DFT code's by a mean 0.004 eV (0.6% of their mean size), and by at most 0.03."], "outcome": "On the lowest proposed path DFT couldn't converge this step's saddle, so the barrier is only an estimate, which may be too high or too low. The top is no stationary point: DFT relaxed it with its reacting coordinates held where PET-MAD's path was highest, and with springs on any other bond within the adsorbate that was about to part. ", "reaction_energy_eV": {"rev-vdW-DF2": 1.37, "r²SCAN+rVV10": 1.3, "optB88-vdW": 1.46, "RPBE": 1.47, "range": "0.17 eV, 12% of their mean size (0.16 eV without RPBE)", "signs": "agree"}, "in_rev-vdW-DF2": {"apart": {"SiH2F*": "Si to 1 Pt", "F*": "F to 1 Pt", "SiH2*": "Si to 2 Pt"}, "at_the_top": {"bonds_to_the_slab_Å": {"F1–Pt(s)": [2.06], "Si2–Pt(s)": [2.28, 2.35, 2.37], "H3–Pt(s)": [1.63]}, "own_bonds_Å": {"Si2–H3": 1.78, "Si2–H4": 1.49}, "bader_charge_e": 0.76, "bader_charges_e": {"F1": -0.61, "Si2": 2.12, "H3": -0.18, "H4": -0.57}, "work_function_eV": {"clean": 5.95, "with_it": 5.86}, "d_band_centre_of_the_bonded_atoms_when_clean_eV": -2.18, "largest_move_of_a_slab_atom_Å": 0.25, "wavenumbers_cm-1": "130i 125 183 260 349 364 391 535 555 904 1909 2169", "structure_Å": "F1 0.00 0.00 2.06; Si2 -1.02 -2.34 1.64; H3 0.75 -2.42 1.73; H4 -1.14 -2.39 3.12; Pt(s) 0.22 0.44 0.06; Pt(s) -2.14 -1.18 0.02; Pt(s) 0.74 -2.40 0.10; Pt(s) -1.71 -4.05 0.15"}}, "notes": ["Past the top further bonds part, to give SiH* + F* + H*, so the path doesn't end at the equation's products, and any backward rate follows only from detailed balance. ", "In rev-vdW-DF2, r²SCAN+rVV10, optB88-vdW, RPBE the top lies below the reactants or the products, so the barrier is only the rise to the higher of those."], "run_times": ["a search for a fragment's poses with the learned potential PET-MAD (80 atoms): 186 s on 16 vCPUs (AMD EPYC).", "a search for a step's saddles with the learned potential PET-MAD (80 atoms): 4,159 s on 16 vCPUs (AMD EPYC).", "rev-vdW-DF2 search for a saddle and its ends in our DFT code, with the learned potential PET-MAD choosing the steps, 2 runs (80 atoms): 1,928 to 3,662 s each on 16 vCPUs (AMD EPYC, Intel Xeon).", "rev-vdW-DF2 relaxation of a slab in our DFT code (76 atoms): 85 s on 16 vCPUs (Intel Xeon).", "rev-vdW-DF2 single point on a slab in our DFT code, with a search for lower electronic states, 3 runs (76 to 80 atoms): 46 to 535 s each on 16 vCPUs (AMD EPYC, Intel Xeon).", "r²SCAN+rVV10 single point on a slab in our DFT code, with a search for lower electronic states, 2 runs (76 to 80 atoms): 208 to 222 s each on 16 vCPUs (AMD EPYC).", "optB88-vdW single point on a slab in our DFT code, with a search for lower electronic states, 2 runs (76 to 80 atoms): 71 s each on 16 vCPUs (AMD EPYC).", "RPBE single point on a slab in our DFT code, with a search for lower electronic states, 2 runs (76 to 80 atoms): 47 to 78 s each on 16 vCPUs (AMD EPYC).", "searches for saddles and their ends with a learned potential, and not DFT (80 atoms): 5 s on one shared H100.", "rev-vdW-DF2 force constants of an adsorbate by finite differences in our DFT code (80 atoms): 538 s on 16 vCPUs (Intel Xeon)."]}